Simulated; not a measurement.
{"molecule": "SiI(OMe)2", "what": "The cross section and rate for the ionisation of iododimethoxosilicon by electrons, with its polarisability, in the gas", "formula": "C2H6IO2Si", "ligands": {"OMe": "methoxo"}, "about": "Each species is calculated as one molecule in vacuum, in its lowest form found. Molecules are chosen to fill series, and some have never been made.", "series": ["The ions of Si(OMe)2X, in the gas", "The ions of SiIX2, in the gas", "The ions of SiI₃₋ₙ(OMe)ₙ, in the gas", "The ions of SiI(OMe)ₙ, in the gas"], "method": {"structure": "The lowest form found of the neutral, a doublet, from starts that the learned potential OrbMol-v2 proposed. It was relaxed in ωB97X-D3(BJ), in PySCF.", "cross_section": "The binary-encounter-Bethe (BEB) model of Kim and Rudd (Phys. Rev. A 50, 3954), a formula with no fitted constant, on the binding and kinetic energies of Hartree–Fock orbitals from PySCF 2.15.1. Those are in def2-TZVP. The level with the largest share (90%) of the orbital that ωB97X-D3(BJ)'s ion lacks is moved to ωB97M-V's vertical ionisation energy, as is any that lies above that, and the others keep Hartree–Fock's energies, which are often too deep. The rates depend strongly on those levels, so they're rougher than the peak. It's the total over all the ions that a collision gives, but leaves out excitation followed by autoionisation. Orbitals of like energies are listed together. Atoms beyond Ne have that basis uncontracted, and SBKJC core potentials, after Huo and Kim (Chem. Phys. Lett. 319, 576). Ionisation from those cores is left out.", "on_G₀W₀'s_levels": "The same sum, on ωB97X-D3(BJ)'s orbitals in that basis, with their binding energies from PySCF's G₀W₀ (density-fitted, by analytic continuation), and with no level moved. Each estimates a band of the photoelectron spectrum, without spin–orbit coupling, though beyond about 20 eV a real band often breaks up into satellites. Levels that DFT puts deeper than 40 eV only keep DFT's energies, and are marked so. A level's make-up is Löwdin's, in the free atoms' orbitals. Each spin has levels of its own, which only roughly stand for the ion's multiplets.", "dipole_and_polarisability": "ωB97M-V without its VV10 term, in PySCF, with all electrons in x2c-TZVPPall and diffuse functions. The polarisability is the electronic part alone, from the dipole in small static fields."}, "checks_against_measurements": ["On 13 measured peak cross sections of main-group molecules (etchants, CO2 and halides of Si, Ga, Ge and Sn), BEB on Hartree–Fock's levels is off by a mean of 1.54 Å² (20.6%), and it misses the limits that were set beforehand (20% in values, 50% in their differences, and 85% of those with the right sign). Its mean signed error is -9.8%, and its largest is 3.71 Å². Its differences between related molecules are 38% off, and 10 of the 11 that are clearly not zero have the right sign. On those 13, BEB on G₀W₀'s levels is off by 22.7%, and misses the limits too. On 7 more (alcohols, oxides of nitrogen and C2H2), which are too few to judge, the two are off by 12.5% and 20.6%, or 16.1% and 19.5% with a rough value for SiMe4.", "The rates, and the cross sections away from the peak, aren't checked.", "On 240 measured photoelectron bands up to 20 eV, of 50 small closed-shell molecules with no metal (matched in order), G₀W₀ is off by a mean of 0.24 eV (1.6%) and at most 1.0 eV, which passes the limit of 3% that was set beforehand. On 58 measured first bands of closed shells, many with heavy atoms, G₀W₀ is off by a mean of 0.15 eV (1.3%) and at most 0.5 eV, which passes the limit of 3% that was set beforehand. Radicals' aren't checked.", "On 16 measured polarisabilities (of hydrides, halides, three metallocenes and OsO4), ωB97M-V is off by a mean of 0.31 Å³ (3.6%), which passes the limit of 6% that was set beforehand, as do its trends. It had no case like this one, so this counts as unchecked."], "vertical_ionisation_energy_eV": {"ωB97M-V": 7.73, "PBE0-D3(BJ)": 7.85, "r²SCAN-D4": 7.8, "B2GP-PLYP-D3(BJ)": 7.74, "CCSD(T)": 7.75}, "Hartree–Fock_orbitals_[binding_eV,kinetic_eV,electrons]": [[8.9, 22.6, 1, "moved to the ionisation energy"], [10.2, 13.8, 3], [10.4, 16.2, 1], [11.9, 29.5, 1], [12.6, 53.2, 1], [12.7, 36.8, 1], [12.8, 52.6, 1], [13.4, 47.1, 3], [13.8, 39.6, 1], [14.4, 32.5, 1], [15.0, 25.8, 1], [16.5, 48.4, 2], [17.4, 35.5, 3], [17.5, 39.5, 2], [17.8, 37.3, 1], [18.3, 42.1, 2], [19.4, 40.9, 1], [19.9, 39.2, 1], [24.4, 11.1, 2], [25.3, 42.7, 2], [26.0, 39.5, 2], [37.0, 69.5, 3], [37.6, 67.8, 1], [307.2, 436.0, 4], [559.7, 794.4, 4]], "BEB_cross_section_Å²": {"8 eV": 0.0389, "10 eV": 0.347, "12 eV": 1.26, "15 eV": 3.12, "20 eV": 6.44, "30 eV": 11.4, "50 eV": 15.2, "70 eV": 16.0, "100 eV": 15.4, "200 eV": 12.1, "500 eV": 7.09, "1000 eV": 4.29}, "its_peak": {"eV": 72, "Å²": 16.0}, "BEB_rate_coefficient_for_Maxwellian_electrons_m³_per_s": {"kT = 2 eV": {"value": 6.8e-16, "with_the_methods'_highest_and_lowest_ionisation_energies": [6.5e-16, 6.8e-16]}, "kT = 3 eV": {"value": 4.4e-15, "with_the_methods'_highest_and_lowest_ionisation_energies": [4.4e-15, 4.4e-15]}, "kT = 5 eV": {"value": 2.5e-14, "with_the_methods'_highest_and_lowest_ionisation_energies": [2.5e-14, 2.5e-14]}, "kT = 10 eV": {"value": 1.2e-13, "with_the_methods'_highest_and_lowest_ionisation_energies": [1.2e-13, 1.2e-13]}}, "on_G₀W₀'s_levels": {"G₀W₀_levels_[binding_eV,kinetic_eV,electrons,make-up]": [[8.1, 26.5, 1, "28% Si 3p, 26% I 5p"], [9.9, 15.1, 3, "94% I 5p"], [10.0, 17.6, 1, "88% I 5p"], [11.2, 38.7, 1, "43% O 2p, 38% I 5p"], [11.3, 56.3, 2, "72% O 2p"], [11.6, 42.2, 1, "48% O 2p, 28% I 5p"], [12.2, 51.9, 2, "56% O 2p"], [12.3, 43.2, 1, "49% O 2p"], [12.6, 39.3, 1, "39% O 2p"], [13.5, 27.1, 1, "23% I 5p, 21% C 2p"], [13.9, 23.9, 1, "24% I 5p, 22% C 2p"], [15.4, 47.5, 2, "43% O 2p, 36% C 2p"], [16.1, 34.7, 5, "43% C 2p, 30% O 2p"], [16.1, 37.6, 1, "37% O 2p, 35% C 2p"], [16.8, 42.2, 2, "45% O 2p, 32% C 2p"], [18.0, 40.1, 2, "40% O 2p, 22% C 2p"], [21.1, 13.5, 1, "77% I 5s"], [21.4, 15.4, 1, "73% I 5s"], [22.7, 44.8, 2, "39% C 2s, 32% H 1s"], [23.2, 37.5, 2, "33% C 2s, 23% O 2p"], [31.4, 69.8, 3, "66% O 2s"], [31.9, 67.6, 1, "65% O 2s"], [281.1, 435.6, 4, "99% C 1s", "DFT's"], [523.4, 793.8, 4, "100% O 1s", "DFT's"]], "BEB_cross_section_Å²": {"10 eV": 0.263, "12 eV": 1.38, "15 eV": 3.63, "20 eV": 7.51, "30 eV": 13.0, "50 eV": 17.1, "70 eV": 17.8, "100 eV": 17.1, "200 eV": 13.4, "500 eV": 7.78, "1000 eV": 4.7}, "its_peak": {"eV": 70, "Å²": 17.8}, "BEB_rate_coefficient_for_Maxwellian_electrons_m³_per_s": {"kT = 2 eV": 7.1e-16, "kT = 3 eV": 5e-15, "kT = 5 eV": 2.9e-14, "kT = 10 eV": 1.3e-13}, "agreement": "Its first level, at 8.13 eV, is 5% above ωB97M-V's vertical ionisation energy without its spin–orbit shift. Its peak is 12% above that on Hartree–Fock's levels, and its rate at kT = 3 eV is 11% above theirs."}, "in_ωB97M-V": {"dipole_moment_D": 0.8, "mean_polarisability_Å³": 14.7}, "atoms_in_ωB97X-D3(BJ)_Å": "Si 0.000 0.000 0.000; I -0.223 2.363 -0.673; C 0.369 -0.894 -2.543; O 0.744 -0.853 -1.172; H 0.382 0.110 -2.977; H -0.629 -1.325 -2.664; H 1.093 -1.522 -3.062; C 0.874 0.602 2.506; O 0.985 -0.130 1.291; H 0.926 1.677 2.314; H 1.709 0.308 3.142; H -0.064 0.372 3.018", "run_times": ["ωB97X-D3(BJ) relaxations of a neutral species, with its vibrations, and its single points in four functionals and with spin–orbit coupling, and its ions at that structure, its Hartree–Fock orbitals and its dipole in small fields, in PySCF (12 atoms): 970 s on 8 vCPUs (AMD EPYC).", "ωB97X-D3(BJ) single points of a neutral and its cation, with the neutral's Hartree–Fock orbitals and G0W0 levels, in PySCF (12 atoms): 263 s on 4 vCPUs (AMD EPYC)."]}